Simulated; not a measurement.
{"formula": "Mg2Zn3SeS4", "space_group": "I-4m2", "property": "self-trapping of a carrier as a small polaron", "of": {"carrier": "electron"}, "method": {"name": "r²SCAN supercell at one k-point, searched from several distortions in PBEsol, with the carrier's self-interaction avoided by taking its energy from an orbital of the distorted, neutral cell and its forces from a run with a twentieth of it", "program": "VASP 6.6.1, with our DFT code for the permittivities", "known_error": "In 34 cases in oxides and halides, of which only three were free holes, it agreed with measurement on whether a carrier traps itself."}, "notes": ["A starting distortion around a single atom was calculated for Zn, and for no other element.", "Only a few of the crystal's bonds and sites were distorted, so a trap elsewhere isn't ruled out.", "The remaining notes are on the crystal's structure and ground state.", "The gap in r²SCAN is typically 20 to 30% too narrow, by our tests."], "structure": {"cell": {"a": 3.917, "c": 27.898}, "sites": [["Mg", "4e", 0, 0, 0.1925], ["Zn", "2a", 0, 0, 0], ["Zn", "4e", 0, 0, 0.4066], ["Se", "2c", 0, 0.5, 0.25], ["S", "4f", 0, 0.5, 0.0467], ["S", "4f", 0, 0.5, 0.6403]], "relaxed_in": "r²SCAN", "starting_structure": "a calculated one, made by putting other elements into a structure from the Materials Project or the Crystallography Open Database and relaxing it with the learned potential PET-OMat"}, "values": {"trapping_energy_eV": 0.0}, "ground_state": {"method": "r²SCAN", "program": "our DFT code", "energy_above_hull_meV_per_atom": 41, "magnetic_order": "none"}, "notes_on_the_results": {"notes": ["The supercell has 90 atoms, and its images lie 11.7 Å apart. In that cell, at one mean-value k-point, away from Γ, VASP relaxed three starting distortions with PBEsol, in which none bound the electron, and then the likeliest of them with r²SCAN. In r²SCAN, at that k-point, the undistorted cell's lowest empty orbital is 50% on S, 39% on Zn and 7% on Se, counting only what lies within spheres about the atoms, which would miss much of it if it is s-like.", "No self-trapped electron was found. From the likeliest starting structure it spread too far to count as localised in both functionals, even when the forces that it exerts on the atoms were artificially increased. So the trapping energy is given as 0. A large polaron, wider than the cell, isn't ruled out."]}, "run_times": {"this_property": ["Our DFT code, r²SCAN single point (10 atoms, 49 k-points): 7 s on 4 vCPUs (AMD EPYC).", "Our DFT code, r²SCAN DFPT Γ-point phonons, permittivity and Born charges with their ground state (10 atoms, 81 k-points, further k-points of its own for the field's response): 51 s on 4 vCPUs (AMD EPYC 9R45).", "pydefect, finite-size charge corrections: 6 s on 4 vCPUs (AMD EPYC)."]}}